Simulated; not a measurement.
{"formula": "CaPdPtGe2", "space_group": "P4/nmm", "property": "relaxed structure and formation energy", "method": {"name": "r²SCAN", "program": "dft", "known_error": "On alloys and other crystals with few anions or none in our tests, it missed measured formation enthalpies by 0.05 eV per atom and volumes by 1.5% on average. Its competing phases and elements may have used any of our builds. Put on one zero, their energies agreed within 0.13 meV per atom in nine of ten, but about one magnetic run in fifty ended in another state."}, "notes": ["A learned potential took the relaxation's first steps, and DFT finished it. No distortion of lower symmetry was looked for, except any that an order of spins or orbitals brings, so the crystal may be unstable against one.", "The values with spin–orbit coupling rest on a further run, with no atom moved. All the others leave it out.", "The hull is built from a list of measured and predicted phases of these elements, in the same method. Most of those were relaxed by a learned potential and then loosely by DFT, which in a few left the potential's cell as it was.", "In our tests the cohesive energies of 22 transition metals missed by 0.4 eV per atom on average, and a compound carries its elements' errors in proportion.", "The states at the Fermi level are averaged over about 0.1 eV.", "A label such as Ge1 counts that element's sites, in the structure's order.", "The formation energy is relative to fcc Ca, fcc Pd (ferromagnetic in r²SCAN, unlike the real metal; the moments lower that metal by about 10 meV per Pd atom), fcc Pt and diamond Ge.", "Our list of phases has no other structure of this formula, so none was compared."], "values": {"formation_energy_eV_per_atom": -0.793, "energy_above_hull_meV_per_atom": 0, "cohesive_energy_eV_per_atom": 4.72, "band_gap_eV": 0.0, "states_at_fermi_level_per_eV_per_atom": 0.43, "unenhanced_sommerfeld_coefficient_mJ_per_K2_per_mol_of_atoms": 1.01, "density_g_per_cm3": 8.6, "volume_Å3_per_atom": 18.79, "magnetic_order": "none", "formation_energy_with_spin_orbit_eV_per_atom": -0.785, "band_gap_with_spin_orbit_eV": 0.0, "states_at_fermi_level_with_spin_orbit_per_eV_per_atom": 0.42, "dimensions_of_bonding": 3, "is_polar": false, "nearest_neighbours_Å": {"Pt–Ge": 2.46, "Pd–Ge": 2.52, "Ca–Pt": 3.29}, "neighbours": {"Ca": "4 Pt at 3.29 Å, 8 Ge (4 at 3.29 and 4 at 3.30 Å) and 4 Pd at 3.34 Å [1 more Ge at 3.83 Å]", "Pd": "4 Ge at 2.52 Å, 4 Pd at 3.06 Å and 4 Ca at 3.34 Å", "Pt": "5 Ge (1 at 2.46 and 4 at 2.51 Å) and 4 Ca at 3.29 Å", "Ge1": "4 Pt at 2.51 Å, 4 Ge at 3.06 Å and 4 Ca at 3.29 Å", "Ge2": "1 Pt at 2.46 Å, 4 Pd at 2.52 Å and 4 Ca at 3.30 Å [1 more Ca at 3.83 Å]"}, "shortest_distances_of_other_pairs_Å": {"Pt–Pt": 3.98}, "lowest_mixture_of_other_formulas": [{"formula": "Ca2PdPt3Ge4", "space_group": "P-4m2", "share_of_atoms": 0.667, "formation_energy_eV_per_atom": -0.821, "structure_is_from": "Alexandria"}, {"formula": "CaPd2Ge2", "space_group": "I4/mmm", "share_of_atoms": 0.333, "formation_energy_eV_per_atom": -0.729, "structure_is_from": "the Materials Project"}], "energy_above_that_mixture_meV_per_atom": -3}, "structure": {"origin_choice": 2, "cell": {"a": 4.323, "c": 10.055}, "sites": [["Ca", "2c", 0.25, 0.25, 0.2529], ["Pd", "2a", 0.75, 0.25, 0], ["Pt", "2c", 0.25, 0.25, 0.6267], ["Ge", "2b", 0.75, 0.25, 0.5], ["Ge", "2c", 0.25, 0.25, 0.8718]], "relaxed_in": "r²SCAN", "before_relaxation": {"source": "a guess, made by putting other elements into another crystal's structure, and relaxing or resizing it with learned potentials", "space_group": "P4/nmm", "origin_choice": 2, "cell": {"a": 4.362, "c": 9.958}, "sites": [["Ca", "2c", 0.25, 0.25, 0.2509], ["Pd", "2a", 0.75, 0.25, 0], ["Pt", "2c", 0.25, 0.25, 0.6282], ["Ge", "2b", 0.75, 0.25, 0.5], ["Ge", "2c", 0.25, 0.25, 0.8744]]}}, "notes_on_the_results": {"notes": ["The relaxed crystal is itself among the listed phases, one built by analogy with a form of CePdPtGe₂.", "No lower state came from starting with parallel or opposed spins."]}, "run_times": {"relaxation_and_ground_state": ["The learned potential PET-MAD, first guess at the structure, which DFT may not use (10 atoms): 13 s on 4 vCPUs (AMD EPYC).", "r²SCAN single point, 9 runs (10 atoms): from 10 s (200 k-points, light settings) to 19 s (192 k-points, spin-polarised, light settings) on 4 vCPUs (AMD EPYC), summing to 2.1 min.", "r²SCAN single point, 3 runs (20 atoms, spin-polarised, light settings): from 13 s (100 k-points) to 20 s (96 k-points) on 16 vCPUs (AMD EPYC), summing to 49 s.", "r²SCAN relaxation (10 atoms, 196 k-points, 5 steps): 25 s on 4 vCPUs (AMD EPYC).", "r²SCAN relaxation (10 atoms, 486 k-points, 5 steps): 17 s on 16 vCPUs (AMD EPYC).", "r²SCAN single point with band energies (10 atoms, 256 k-points, bands at 126 k-points): 15 s on 16 vCPUs (AMD EPYC).", "r²SCAN single point with density of states (10 atoms, 147 k-points, 1,176-point k-mesh for the density of states): 23 s on 4 vCPUs (AMD EPYC).", "r²SCAN+SOC single point with density of states (10 atoms, 147 k-points, 1,176-point k-mesh for the density of states): 50 s on 16 vCPUs (AMD EPYC).", "Together these used 47 vCPU-minutes."]}}